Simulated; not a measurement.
{"step": "Mo(NH2)Br* → Mo(HBr)(NH)*", "face": "β-Mo₂N(001)", "about": "Part of a network of reactions for the thermal atomic layer deposition of Mo2N on itself. The slab was cut from the crystal at rev-vdW-DF2's lattice (a = 4.244, c = 7.987 Å), and is 10.3 Å thick, with its lowest 67% of atoms held and Mo and N outermost. In rev-vdW-DF2 it had the lowest surface energy of 12 endings with the film's own formula, of 8 low-index faces that aren't polar, each in its smallest cell. In rev-vdW-DF2's tests of this slab with Cl, CO and an adatom, a finer k-mesh than the energies' moved an energy of adsorption by up to 0.03 eV (1.3%), a wider cell (where the site was the same) by 0.01 eV (0.4%), and more held layers by 0.01 eV (0.6%), where the percentages are of those energies' mean size. In rev-vdW-DF2 3.5% of the bulk crystal's phonon modes are imaginary, down to 125i cm⁻¹, so it may distort, though this slab didn't. By that functional's static energies this ending would take up more N wherever the film is stable, so a lone fragment here binds to a face that would probably be partly covered. Vibrations are taken on a rigid slab, so by the reduced mass the stretch of a bond to one of its N, other than H's, can be a quarter or more too low. The film is taken to be this form of the crystal, though it may grow in another, or be amorphous.", "method": "Plane-wave PAW DFT in our DFT code. rev-vdW-DF2 made the structures and vibrations, from starts that learned potentials proposed, and r²SCAN+rVV10, optB88-vdW and RPBE are single points on those structures. optB88-vdW is close kin to rev-vdW-DF2, so their agreement shows little, and RPBE has no dispersion, so it binds large fragments too weakly. A star marks what is adsorbed. Each fragment is alone in its cell on a clean face, where a film that grows is crowded and rough. Energies are electronic, with no zero-point energy unless they say so. The slab is Mo72N36, with its lowest 72 atoms held, in a cell of 1.08 nm² by 27.5 Å, with a dipole correction. Its k-mesh is 2×2 shifted for structures and 3×3 shifted for energies, which are extrapolated from a Gaussian smearing of 0.2 eV. Each energy had a search for lower electronic states. rev-vdW-DF2's also tested for a magnet, and the other methods have spin only where it found one. Wavenumbers are with the slab held still, so by the reduced mass the stretch of a bond to one of its atoms is too low, by up to about half where that atom is much the lighter. Reactants and products are each at their lowest found, and apart, from runs that aren't among those timed here. Atoms count as bonded within 1.22 times the sum of their covalent radii plus 0.1 Å, and hollows of different stacking aren't told apart.", "search": "The learned potential PET-MAD began 36 scans and 80 guesses with the bonds half made, and refined the lowest. DFT tried 1 of the lowest paths, and a lower one may exist. Moves between sites and conformers are taken to be faster than the step. One calculator jumped between all these structures, which is the likely cause of any warning on its trajectory's energy.", "known_errors": ["Against 15 barriers of small molecules on Ru, Rh, Ir and NiAl, derived from measurements (three are those of functionals that match molecular beams, one of them RPBE), the mean absolute error was 0.41 eV (46% of the mean size) in rev-vdW-DF2, 0.50 (55%) in r²SCAN+rVV10, 0.35 (39%) in optB88-vdW and 0.16 (18%) in RPBE. On average rev-vdW-DF2 put the 7 from the gas 0.56 eV (77%) too low, the 5 splittings on the surface 0.29 eV (31%) too low and the 3 recombinations 0.28 eV (22%) too high. In rev-vdW-DF2, 29 differences between them of over 0.2 eV (0.87 on average) were 58% off, and 86% had the right sign. So rev-vdW-DF2 missed our pass mark (0.2 eV and 25%, with differences under 50% off and 85% right in sign). RPBE met it. Trends between faces are barely tested. No measured case had a halogen, a precursor or a large ligand, or was on Mo or a silicide.", "In all 26 whole reactions that were checked against tabulated enthalpies (of metal halides, carbonyls and RuO₄), all four methods put the way from the gaseous precursor to the film too far uphill, by a mean 1.6 to 1.9 eV a molecule (47% to 57% of the mean size). Their spread doesn't show this error, and how it's shared among the steps is unknown.", "A random 162 steps were searched again on PET-MAD alone, about three times as hard and from another seed. In rev-vdW-DF2 its top was over 0.1 eV lower (about 14% of a typical barrier) in 24, and that much higher in 11. Only 10 of the lower ones were converged saddles that lead to the products, and those were at most 0.5 eV lower.", "As a test of the program alone, VASP made r²SCAN+rVV10 single points on the same structures for 1099 steps of smaller fragments without spin. Its barriers differed from our DFT code's by a mean 0.004 eV (0.6% of their mean size), and by at most 0.03."], "outcome": "On the lowest proposed path DFT couldn't converge this step's saddle, so the barrier is only an estimate, which may be too high or too low. The top is no stationary point: DFT relaxed it with its reacting coordinates held where PET-MAD's path was highest, and with springs on any other bond within the adsorbate that was about to part. Its distances from the slab were held too, as a first relaxation slid away from that point or was otherwise unsound. ", "reaction_energy_eV": {"rev-vdW-DF2": 2.56, "r²SCAN+rVV10": 2.76, "optB88-vdW": 2.62, "RPBE": 2.54, "range": "0.22 eV, 8% of their mean size (0.20 eV without RPBE)", "signs": "agree"}, "in_rev-vdW-DF2": {"apart": {"Mo(NH2)Br*": "Mo to 4 Mo; Br to 1 Mo; N to 1 Mo", "Mo(HBr)(NH)*": "Mo to 4 Mo; N to 2 Mo"}, "at_the_top": {"bonds_to_the_slab_Å": {"Mo1–Mo(s)": [2.4, 2.66, 2.88, 3.27], "N3–Mo(s)": [2.02]}, "own_bonds_Å": {"Mo1–Br2": 2.79, "Mo1–N3": 1.91, "N3–H4": 1.03, "Mo1–H5": 2.1, "Br2–H5": 1.45}, "bader_charge_e": -0.32, "bader_charges_e": {"Mo1": 0.61, "Br2": -0.18, "N3": -1.17, "H4": 0.36, "H5": 0.06}, "work_function_eV": {"clean": 4.15, "with_it": 3.88}, "d_band_centre_of_the_bonded_atoms_when_clean_eV": -0.3, "largest_move_of_a_slab_atom_Å": 0.2, "wavenumbers_cm-1": "581i 115i 9i 63 90 100 158 186 290 389 482 651 796 2120 3342", "structure_Å": "Mo1 0.00 0.00 1.54; Br2 -0.77 -0.83 4.09; N3 -0.76 1.72 1.84; H4 -0.84 2.29 2.69; H5 -1.49 -0.68 2.85; Mo(s) -1.26 -0.84 -0.31; Mo(s) 1.75 2.07 -0.28; Mo(s) -1.09 2.07 -0.12; Mo(s) 1.82 -0.78 -0.23"}}, "doubts": ["Some of these results are doubtful; see the notes after them."], "notes_on_the_results": {"doubts": ["Mo(NH2)Br* had the program's warning on its electronic state: density in vacuum."]}, "run_times": ["a search for a fragment's poses with the learned potential PET-MAD (113 atoms): 658 s on 16 vCPUs (AMD EPYC).", "a search for a step's saddles with the learned potential PET-MAD (113 atoms): 1,847 s on 16 vCPUs (Intel Xeon).", "rev-vdW-DF2 search for a saddle and its ends in our DFT code, with the learned potential PET-MAD choosing the steps (113 atoms): 2,117 s on 16 vCPUs (AMD EPYC).", "rev-vdW-DF2 relaxation of a slab in our DFT code (108 atoms): 56 s on 16 vCPUs (AMD EPYC).", "rev-vdW-DF2 single point on a slab in our DFT code, with a search for lower electronic states, 3 runs (108 to 113 atoms): 31 to 1,512 s each on 16 vCPUs (AMD EPYC, Intel Xeon).", "r²SCAN+rVV10 single point on a slab in our DFT code, with a search for lower electronic states, 2 runs (108 to 113 atoms): 227 to 669 s each on 16 vCPUs (AMD EPYC, Intel Xeon).", "optB88-vdW single point on a slab in our DFT code, with a search for lower electronic states, 2 runs (108 to 113 atoms): 95 to 165 s each on 16 vCPUs (Intel Xeon).", "RPBE single point on a slab in our DFT code, with a search for lower electronic states, 2 runs (108 to 113 atoms): 104 to 122 s each on 16 vCPUs (Intel Xeon).", "rev-vdW-DF2 relaxation of a held top in our DFT code, with the learned potential PET-MAD choosing the steps (113 atoms): 356 s on 16 vCPUs (Intel Xeon).", "rev-vdW-DF2 force constants of an adsorbate by finite differences in our DFT code (113 atoms): 540 s on 16 vCPUs (AMD EPYC)."]}